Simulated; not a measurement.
{"formula": "La3YO6", "space_group": "R-3", "property": "point defect", "of": {"defect": "Zr on La's site"}, "method": {"name": "HSE06 supercell at one k-point, with the atoms held where r²SCAN left them after a search in PBEsol, and corrected for its size", "program": "VASP 6.6.1, with our DFT code for the band gap and the permittivities, and pydefect 0.10.1 for the correction", "known_error": "Twenty donors' levels were 0.13 eV from measured ones on average, but the eight deeper than 0.1 eV were 0.3 off and the worst 1.2."}, "notes": ["Charges from +1 to −1 were calculated, in a supercell of 60 atoms whose images lie 10.1 Å apart. There, at one mean-value k-point, away from Γ, VASP relaxed eleven defect structures with PBEsol, and then, with r²SCAN, the best at each charge that the defect held. A relaxation stops, often at its first step in the second functional, once it is predicted to gain under 4 meV more in the first or 8 meV in the second, and that gain is counted. One that runs out of steps may have up to 50 meV left. The size correction (after Kumagai and Oba) uses a static permittivity of 14.9 to 16.6 by axis.", "VASP then ran HSE06 on four of the defect's structures and on the perfect cell, with the atoms held. Those are the states that were stable in r²SCAN or might become so, with any other spin that lay lowest in PBEsol but that neither of the two could hold, and the hybrid hasn't tested any other charge. The valence-band top is the perfect cell's highest level, moved by r²SCAN's step from its k-point to the true top, and the gap of 5.4 eV is HSE06's by our DFT code.", "Where Zr has a partly filled d or f shell, its levels are less sure, since its structures and spins come from semilocal functionals, and a hybrid too can misplace such a shell. Much of the conduction-band bottom lies on La, whose 4f levels r²SCAN misplaces, so the defect's levels are less sure than usual.", "Each charge's spin was chosen at a k-point that splits degenerate levels, and in PBEsol unless another came close there, so a higher one may be the true one. Only the nearest neighbours are listed, so longer bonds may be left out.", "The remaining notes are on the crystal's structure and ground state.", "The gap in r²SCAN is typically 20 to 30% too narrow, by our tests."], "caution": "Some of these results are doubtful; see the notes after them.", "values": {"host_band_gap_eV": 5.38, "stable_charges": null, "transition_levels": [{"charges": "+1/-1", "above_valence_band_eV": null, "below_conduction_band_eV": null}]}, "structure": {"cell": {"a": 10.145, "c": 11.787}, "sites": [["La", "18f", 0.0384, 0.2661, 0.2089], ["Y", "3a", 0, 0, 0], ["Y", "3b", 0, 0, 0.5], ["O", "18f", 0.0274, 0.1845, 0.8776], ["O", "18f", 0.0303, 0.2121, 0.4056]], "relaxed_in": "r²SCAN", "starting_structure": "a calculated one from the Alexandria database"}, "ground_state": {"method": "r²SCAN", "program": "our DFT code", "energy_above_hull_meV_per_atom": 4, "magnetic_order": "none"}, "notes_on_the_results": {"notes": ["As the Fermi level rises through the gap, the defect's charge seems to go from +1 to −1. (+1/−1) isn't settled: at a charge of 0, the study in r²SCAN, with self-interaction taken out, traps its electron, and the hybrid binds it less than that study does, and by under 0.6 eV if at all, on a structure from that study. Whatever that state's energy, the charges +1 and −1 cross 5.13 eV above the valence-band top and 0.25 eV below the conduction-band bottom, so the donor level is at least that deep. The charge of −1 may not be stable at all, since the state at a charge of 0 may lie lower.", "Counting from the valence-band top, the study from r²SCAN's energies, in the same gap, has (+1/0) at 4.94 eV; (0/−1) unsettled at 5.25 eV. That study's energy at a charge of 0 isn't plain r²SCAN's, whose self-interaction tends to spread a carrier. The trapped electron's energy is taken from its orbital, as calculated in the same structure without that carrier.", "At a charge of +1, it has 6 O at 2.07 to 2.25 Å, where La had 6 O at 2.37 to 2.52 Å. At a charge of −1, it has 5 O at 2.09 to 2.32 Å, where La had 6 O at 2.37 to 2.52 Å (of which 1 O is now 3.50 Å away), and lies 0.5 Å off the site.", "With self-interaction taken out, the study in r²SCAN traps an electron 0.45 eV from the conduction-band bottom, at a charge of 0. Methods can differ by half an eV or more on such a carrier, even on one structure.", "These further numbers aren't settled. A state at a charge of 0 isn't counted, since a carrier is bound less than in r²SCAN with its self-interaction taken out. If it is counted, then by HSE06's own states, at +1, 0 and −1, the metastable (+1/0) lies 0.16 eV below the conduction-band bottom.", "HSE06 often makes so wide a gap too narrow, by a few tenths of an eV or, in the widest, by over 2 eV, so levels may lie further from one edge or both than is given, and one just inside the true gap may be missed.", "The remaining notes are on the crystal's structure and ground state.", "Learned potentials relaxed some other structures of this formula and put them higher, and DFT didn't calculate them, so one may still be lower."]}, "run_times": {"this_property": ["Our DFT code, r²SCAN single point (20 atoms, 32 k-points): 11 s on 4 vCPUs (Intel Xeon 6975P-C).", "Our DFT code, HSE06 single point with band energies (20 atoms, 3×3×3 k-mesh, bands at 1 k-point): 72 s on 16 vCPUs (AMD EPYC).", "Our DFT code, r²SCAN single point with band energies (20 atoms, 54 k-points, bands at 4 k-points): 6 s on 16 vCPUs (AMD EPYC).", "Our DFT code, r²SCAN DFPT Γ-point phonons, permittivity and Born charges with their ground state (20 atoms, 32 k-points, further k-points of its own for the field's response): 32 s on 16 vCPUs (AMD EPYC).", "pydefect, finite-size charge corrections, 20 runs: 2 to 3 s each on 4 vCPUs (AMD EPYC), summing to 45 s.", "Its runs, timed or not, include those on the perfect crystal, and the semilocal search for the defect's structures."]}}